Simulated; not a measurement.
{"material": "amorphous AlTaO₄ on monolayer MoS₂", "family": "amorphous insulators on monolayer channels", "design": {"channel": "MoS2", "host": "Ta", "guest": "Al", "share": 0.5, "nitrogen": 0}, "what": "one periodic stack of amorphous AlTaO₄ and monolayer MoS₂, with two interfaces", "formula": "Al20Mo12Ta20H8O84S24", "method": "A stack is periodic, with one perfect trigonal prismatic sheet of 12 formula units between the two faces of a film of the insulator. The film was melted and quenched alone by the learned potential PET-MAD, with every mass set to 25 u, and four hydrogens on each face, which extra anions balance (two H₂O in an oxide). Restraints kept it within 21 Å, the anions apart, and each hydrogen on an anion near its face. That potential, with D3's dispersion, laid the sheet on the film and set the stack's height. Then r²SCAN+rVV10 relaxed its atoms for up to about eight steps at Γ, and r²SCAN at one other k-point lined up the sheet and the film's middle by the potentials at their atoms. The insulator's edges are medians over 6 cells of the glass alone, which PET-MAD quenched and r²SCAN relaxed. They are from PBE0 with 1/ε∞ of exact exchange, in one snapshot of PET-MAD's zero-point and 300 K vibrations. The sheet is cut from the 2H crystal, as r²SCAN+rVV10 relaxes that. Its edges are the free sheet's in HSE06, each moved as spin–orbit coupling moves r²SCAN's. The code is our DFT code, but for the crystal, the spin–orbit shifts and the glass's ε∞, which are VASP's.", "check_against_measurements": {"summary": "This method failed its check, against 20 barriers for holes by photoemission on MoS₂ and WS₂ of one or more layers. A change of insulator was 1.31 eV off (root mean square), where 0.5 was allowed and predicting no change gives 1.28. The values were 1.0 eV off, and the worst, one each of TiO₂ and ZnO, 2.5 eV. Three changes of channel on silica were 0.95 eV off, against 0.57. Six conduction edges by internal photoemission were from 0.4 eV too low to 1.4 eV too high. These figures are from before hydrogen was tethered to the anions in the melt. The channel's gap, which the barrier for electrons subtracts, is unchecked, as are the density, the permittivity and the bonds.", "properties": {}}, "caveats": ["The barriers rest on the dipoles of the film's faces, which the potential and the assumed amount of hydrogen set, and the standard errors leave that out. The potential feels no long-range field, and nothing keeps a film unpolarised. So a stack's barriers are for the film's middle, between faces whose own can differ by 2 eV. An insulator that is grown on a sheet may meet it quite differently, and its screening of the sheet's gap isn't included.", "A stack has a gap if r²SCAN gives it over 0.3 eV at its one k-point. The others are averaged in, and the mean is unsound if they are the majority.", "By our own rule, a cell is partly crystallised if its cations' strongest Bragg peak is over half a perfect crystal's. Glassy ones have 0.15 to 0.4 of it, and some lie between.", "The hybrid's gaps of these glasses can miss those of real films by about 2 eV either way. Silica's is 9.9 eV against a measured 8.9 (Afanas'ev and Stesmans, 2000).", "The quick quench leaves defects in some films, such as molecules of water, or silicon with under four anions."], "against_photoemission": "This very pair wasn't compared. In the check's Al₂O₃ on monolayer MoS₂, the insulator's conduction edge over the channel's valence edge is 0.31 eV above one group's measured value, and the barrier for holes is 0.61 eV below one group's measured value. In the check's Al₂O₃ on multilayer MoS₂, the barrier for holes is within 0.1 eV of the median of 2 series of measurements (whose values span 0.0 eV). In the check's Al₀.₅₇Hf₀.₄₃O₁.₇₂ on multilayer MoS₂, the barrier for holes is 0.18 eV below one group's measured value. In the check's Al₀.₇₁Hf₀.₂₉O₁.₆₅ on multilayer MoS₂, the barrier for holes is 0.25 eV below one group's measured value. This design may miss by another amount.", "this_stack": {"electron_barrier_ev": 1.799, "hole_barrier_ev": 2.475, "r2scan_gap_at_one_k_point_ev": 2.106}, "mean_of_all_stacks": {"electron_barrier_ev": 1.552, "hole_barrier_ev": 2.721, "percent_with_a_gap": 100.0}, "partly_crystallised": false, "strongest_bragg_peak_of_the_cations": 0.25, "closest_pair_across_without_hydrogen": {"atoms": "S–O", "angstrom": 2.92}, "hydrogens_on_no_anion": 0, "oxygens_with_two_or_more_hydrogens": 0, "quench_ps": 13.8, "structure_from_learned_potential": {"lattice_angstrom": [[11.0, 0.0, 0.0], [-5.5, 9.526, 0.0], [0.0, 0.0, 25.699]], "sites_fractional": [["Mo", 0.17, 0.6626, 0.0574], ["S", 0.8365, 0.3312, 0.9971], ["S", 0.8394, 0.332, 0.1179], ["Mo", 0.3374, 0.9975, 0.0576], ["S", 0.004, 0.6635, 0.997], ["S", 0.0044, 0.6641, 0.1184], ["Mo", 0.1711, 0.1642, 0.0564], ["S", 0.8379, 0.8302, 0.997], ["S", 0.8384, 0.8317, 0.1183], ["Mo", 0.3368, 0.4971, 0.0569], ["S", 0.0034, 0.1641, 0.9962], ["S", 0.0047, 0.1656, 0.1166], ["Mo", 0.5042, 0.8304, 0.0578], ["S", 0.1711, 0.4977, 0.9962], ["S", 0.1708, 0.4968, 0.1176], ["Mo", 0.5048, 0.3315, 0.057], ["S", 0.1711, 0.9963, 0.9966], ["S", 0.1717, 0.999, 0.1172], ["Mo", 0.6717, 0.6645, 0.0578], ["S", 0.3383, 0.3312, 0.9959], ["S", 0.3371, 0.331, 0.1171], ["Mo", 0.8379, 0.9972, 0.0571], ["S", 0.5053, 0.6638, 0.9974], ["S", 0.5034, 0.6631, 0.1179], ["Mo", 0.6713, 0.1644, 0.058], ["S", 0.3368, 0.8308, 0.9976], ["S", 0.3369, 0.8307, 0.1181], ["Mo", 0.838, 0.4981, 0.0578], ["S", 0.5042, 0.1625, 0.9977], ["S", 0.5036, 0.1652, 0.118], ["Mo", 0.0046, 0.8303, 0.0576], ["S", 0.673, 0.5, 0.9974], ["S", 0.6709, 0.4978, 0.1181], ["Mo", 0.0046, 0.3317, 0.0567], ["S", 0.6705, 0.9976, 0.9973], ["S", 0.6723, 0.9974, 0.118], ["O", 0.7907, 0.4219, 0.5565], ["O", 0.8261, 0.0484, 0.4178], ["O", 0.1147, 0.5148, 0.5935], ["O", 0.0666, 0.322, 0.4542], ["Ta", 0.9993, 0.7846, 0.6362], ["O", 0.6939, 0.0308, 0.8681], ["O", 0.5113, 0.7649, 0.8025], ["O", 0.512, 0.2875, 0.5937], ["Al", 0.0092, 0.9929, 0.5361], ["Al", 0.89, 0.3368, 0.7417], ["Ta", 0.4026, 0.6774, 0.7342], ["O", 0.313, 0.5416, 0.5226], ["Al", 0.9681, 0.5357, 0.8437], ["Ta", 0.2516, 0.8887, 0.3751], ["O", 0.8094, 0.7014, 0.6305], ["O", 0.3449, 0.0447, 0.3256], ["O", 0.3455, 0.5676, 0.431], ["O", 0.2777, 0.2857, 0.4148], ["O", 0.5353, 0.4188, 0.6845], ["O", 0.8587, 0.6016, 0.4646], ["O", 0.4831, 0.1697, 0.5005], ["O", 0.5665, 0.3198, 0.8964], ["O", 0.4581, 0.785, 0.8897], ["O", 0.4124, 0.4874, 0.871], ["O", 0.1224, 0.4516, 0.3518], ["Ta", 0.3369, 0.1949, 0.4641], ["Ta", 0.9556, 0.7594, 0.2756], ["O", 0.9995, 0.706, 0.8013], ["O", 0.7692, 0.2182, 0.4937], ["O", 0.8246, 0.5976, 0.2407], ["O", 0.9045, 0.0554, 0.5085], ["Ta", 0.0848, 0.0707, 0.6988], ["Ta", 0.5748, 0.1222, 0.7312], ["O", 0.8662, 0.374, 0.2916], ["O", 0.719, 0.6407, 0.7638], ["O", 0.0197, 0.1827, 0.8667], ["Al", 0.7297, 0.7455, 0.5788], ["O", 0.8805, 0.8442, 0.4098], ["Al", 0.0873, 0.0947, 0.8301], ["O", 0.8388, 0.8299, 0.3033], ["Ta", 0.9276, 0.7014, 0.3991], ["Ta", 0.9423, 0.5714, 0.5234], ["O", 0.1757, 0.0893, 0.5055], ["O", 0.0768, 0.5512, 0.492], ["Al", 0.5774, 0.9045, 0.569], ["Ta", 0.2662, 0.4104, 0.3634], ["Al", 0.186, 0.4884, 0.4719], ["O", 0.5687, 0.0404, 0.2272], ["Al", 0.7168, 0.9337, 0.6721], ["O", 0.0705, 0.841, 0.3414], ["O", 0.0742, 0.8933, 0.7004], ["O", 0.5034, 0.3562, 0.7928], ["O", 0.3505, 0.4298, 0.6085], ["O", 0.9658, 0.3538, 0.683], ["Al", 0.469, 0.5591, 0.4899], ["O", 0.847, 0.5831, 0.3428], ["O", 0.037, 0.7155, 0.5727], ["O", 0.6266, 0.6683, 0.4592], ["Al", 0.7528, 0.4491, 0.2802], ["O", 0.2566, 0.1615, 0.8578], ["O", 0.6023, 0.0717, 0.58], ["O", 0.8386, 0.5832, 0.8698], ["Ta", 0.5067, 0.219, 0.344], ["O", 0.1142, 0.5953, 0.8827], ["O", 0.0449, 0.6511, 0.6813], ["O", 0.647, 0.1756, 0.3364], ["O", 0.4365, 0.1226, 0.6919], ["O", 0.1284, 0.1315, 0.2157], ["O", 0.6876, 0.7084, 0.8658], ["Ta", 0.7302, 0.1617, 0.2689], ["O", 0.366, 0.8082, 0.3722], ["Ta", 0.0739, 0.219, 0.2638], ["O", 0.2906, 0.0141, 0.4281], ["O", 0.106, 0.7328, 0.4177], ["O", 0.0406, 0.9525, 0.6013], ["O", 0.126, 0.1436, 0.7644], ["O", 0.86, 0.354, 0.8666], ["O", 0.7153, 0.3044, 0.7424], ["O", 0.9969, 0.4908, 0.7774], ["Ta", 0.8066, 0.9499, 0.3482], ["O", 0.9747, 0.1163, 0.3255], ["Al", 0.5552, 0.4907, 0.7436], ["O", 0.5794, 0.3805, 0.3047], ["O", 0.5665, 0.7815, 0.6971], ["O", 0.6832, 0.2981, 0.2307], ["Ta", 0.3066, 0.5714, 0.5975], ["O", 0.8634, 0.1891, 0.7788], ["Al", 0.4283, 0.2576, 0.6575], ["O", 0.2674, 0.7295, 0.7562], ["Ta", 0.6408, 0.225, 0.54], ["O", 0.6321, 0.8263, 0.3904], ["O", 0.948, 0.9206, 0.8246], ["O", 0.7029, 0.8809, 0.6052], ["Al", 0.9024, 0.1839, 0.4674], ["O", 0.2438, 0.2931, 0.3079], ["O", 0.6115, 0.8803, 0.5043], ["O", 0.8966, 0.0142, 0.6855], ["Al", 0.4777, 0.4171, 0.5714], ["O", 0.0598, 0.8794, 0.2265], ["O", 0.6592, 0.0503, 0.6899], ["Al", 0.0872, 0.6684, 0.7517], ["O", 0.5058, 0.0201, 0.794], ["Ta", 0.8606, 0.1906, 0.8498], ["O", 0.117, 0.4035, 0.2489], ["O", 0.8481, 0.8181, 0.5246], ["O", 0.2412, 0.1876, 0.6604], ["O", 0.2662, 0.5813, 0.675], ["O", 0.6975, 0.987, 0.3038], ["O", 0.8827, 0.1634, 0.2365], ["Al", 0.5141, 0.6678, 0.8589], ["O", 0.4193, 0.5736, 0.3387], ["Al", 0.0502, 0.4765, 0.2938], ["O", 0.4136, 0.5244, 0.7556], ["Ta", 0.8332, 0.7266, 0.8211], ["O", 0.0911, 0.6538, 0.2785], ["O", 0.4201, 0.7651, 0.5909], ["Al", 0.4513, 0.7101, 0.3828], ["O", 0.5027, 0.2717, 0.4103], ["Al", 0.5375, 0.9166, 0.8365], ["Al", 0.0788, 0.5139, 0.6599], ["Ta", 0.7447, 0.8656, 0.4641], ["O", 0.5765, 0.5992, 0.5567], ["Ta", 0.4262, 0.3283, 0.8566], ["O", 0.4262, 0.3798, 0.5035], ["H", 0.1078, 0.0292, 0.218], ["H", 0.1591, 0.6955, 0.2509], ["H", 0.5366, 0.9422, 0.2323], ["H", 0.5961, 0.2596, 0.2118], ["H", 0.1974, 0.6835, 0.8769], ["H", 0.646, 0.3104, 0.8857], ["H", 0.7695, 0.537, 0.8968], ["H", 0.4616, 0.8059, 0.9264]]}, "structure_after_r2scan": {"lattice_angstrom": [[11.0, 0.0, 0.0], [-5.5, 9.526, 0.0], [0.0, 0.0, 25.699]], "sites_fractional": [["Mo", 0.192, 0.6597, 0.0569], ["S", 0.8589, 0.327, 0.9958], ["S", 0.8616, 0.3281, 0.1175], ["Mo", 0.3597, 0.9951, 0.0573], ["S", 0.0264, 0.6612, 0.9963], ["S", 0.0261, 0.6605, 0.1181], ["Mo", 0.1929, 0.1609, 0.0559], ["S", 0.861, 0.8275, 0.9956], ["S", 0.8599, 0.8279, 0.1176], ["Mo", 0.3596, 0.4942, 0.056], ["S", 0.026, 0.1605, 0.9951], ["S", 0.026, 0.1617, 0.116], ["Mo", 0.5271, 0.8277, 0.0572], ["S", 0.1933, 0.4952, 0.9951], ["S", 0.193, 0.493, 0.1171], ["Mo", 0.5267, 0.3278, 0.0559], ["S", 0.1931, 0.9933, 0.9958], ["S", 0.1932, 0.9959, 0.1173], ["Mo", 0.6938, 0.6615, 0.0565], ["S", 0.3599, 0.3274, 0.9948], ["S", 0.3595, 0.3274, 0.1166], ["Mo", 0.8599, 0.9939, 0.0562], ["S", 0.5271, 0.6618, 0.9958], ["S", 0.5262, 0.6599, 0.1173], ["Mo", 0.6935, 0.1607, 0.0573], ["S", 0.359, 0.828, 0.9974], ["S", 0.3594, 0.8272, 0.118], ["Mo", 0.8601, 0.4944, 0.0568], ["S", 0.5268, 0.1592, 0.9965], ["S", 0.5267, 0.1627, 0.1175], ["Mo", 0.0267, 0.8276, 0.0571], ["S", 0.6945, 0.4956, 0.9959], ["S", 0.6927, 0.4941, 0.1172], ["Mo", 0.0268, 0.328, 0.0558], ["S", 0.6929, 0.9942, 0.9961], ["S", 0.6946, 0.9939, 0.1177], ["O", 0.7964, 0.419, 0.5573], ["O", 0.8318, 0.0528, 0.4187], ["O", 0.098, 0.5188, 0.5909], ["O", 0.0582, 0.3327, 0.46], ["Ta", 0.9913, 0.7886, 0.6383], ["O", 0.6724, 0.0257, 0.8667], ["O", 0.5005, 0.7608, 0.8011], ["O", 0.5024, 0.2894, 0.5938], ["Al", 0.0046, 0.9955, 0.5376], ["Al", 0.8736, 0.3342, 0.7403], ["Ta", 0.3881, 0.6735, 0.7337], ["O", 0.3139, 0.5485, 0.5218], ["Al", 0.9472, 0.5312, 0.8435], ["Ta", 0.2503, 0.8876, 0.3753], ["O", 0.8015, 0.7034, 0.6321], ["O", 0.3396, 0.04, 0.3243], ["O", 0.35, 0.5706, 0.4303], ["O", 0.2693, 0.2871, 0.4162], ["O", 0.5249, 0.4178, 0.6848], ["O", 0.8771, 0.6118, 0.4709], ["O", 0.4815, 0.1765, 0.4997], ["O", 0.5494, 0.3121, 0.8965], ["O", 0.4351, 0.7786, 0.8866], ["O", 0.4023, 0.487, 0.8703], ["O", 0.1272, 0.4507, 0.3533], ["Ta", 0.3315, 0.1952, 0.4643], ["Ta", 0.9574, 0.7639, 0.278], ["O", 0.9813, 0.7005, 0.8015], ["O", 0.7604, 0.2149, 0.4917], ["O", 0.8302, 0.5998, 0.2436], ["O", 0.9007, 0.0587, 0.5102], ["Ta", 0.0727, 0.074, 0.6977], ["Ta", 0.5609, 0.1193, 0.7297], ["O", 0.8706, 0.3777, 0.2943], ["O", 0.6992, 0.6362, 0.7661], ["O", 0.998, 0.1812, 0.8652], ["Al", 0.7241, 0.7459, 0.5792], ["O", 0.8828, 0.8455, 0.4122], ["Al", 0.0704, 0.0961, 0.8295], ["O", 0.8357, 0.8297, 0.304], ["Ta", 0.9274, 0.6984, 0.4019], ["Ta", 0.9592, 0.5729, 0.5286], ["O", 0.1709, 0.0892, 0.5063], ["O", 0.1047, 0.5865, 0.4914], ["Al", 0.5712, 0.9052, 0.5673], ["Ta", 0.2758, 0.4166, 0.3628], ["Al", 0.1895, 0.4989, 0.4703], ["O", 0.5795, 0.0467, 0.2267], ["Al", 0.7027, 0.9301, 0.6717], ["O", 0.0653, 0.845, 0.3444], ["O", 0.0654, 0.8984, 0.7021], ["O", 0.4853, 0.3509, 0.793], ["O", 0.3432, 0.4383, 0.6081], ["O", 0.9537, 0.3538, 0.682], ["Al", 0.4703, 0.5624, 0.4897], ["O", 0.8405, 0.5795, 0.3464], ["O", 0.0353, 0.7251, 0.5751], ["O", 0.6278, 0.6687, 0.4586], ["Al", 0.754, 0.4506, 0.2827], ["O", 0.2381, 0.16, 0.8579], ["O", 0.598, 0.0731, 0.5787], ["O", 0.8235, 0.5841, 0.8713], ["Ta", 0.4995, 0.2172, 0.3417], ["O", 0.0931, 0.5842, 0.882], ["O", 0.0322, 0.6507, 0.6822], ["O", 0.6443, 0.1797, 0.3367], ["O", 0.4225, 0.1181, 0.69], ["O", 0.1379, 0.1385, 0.2163], ["O", 0.6764, 0.714, 0.8678], ["Ta", 0.7368, 0.1671, 0.2704], ["O", 0.3712, 0.8135, 0.3739], ["Ta", 0.082, 0.2237, 0.2648], ["O", 0.2814, 0.0092, 0.429], ["O", 0.105, 0.718, 0.4115], ["O", 0.0319, 0.9577, 0.6037], ["O", 0.1102, 0.1452, 0.7637], ["O", 0.8329, 0.349, 0.8645], ["O", 0.6992, 0.303, 0.7396], ["O", 0.9795, 0.4859, 0.7772], ["Ta", 0.8139, 0.955, 0.3493], ["O", 0.9835, 0.1189, 0.3264], ["Al", 0.5382, 0.4858, 0.7443], ["O", 0.5765, 0.3808, 0.3034], ["O", 0.552, 0.7773, 0.6963], ["O", 0.6911, 0.3037, 0.2316], ["Ta", 0.2956, 0.5755, 0.5954], ["O", 0.8397, 0.184, 0.7775], ["Al", 0.4183, 0.2574, 0.6574], ["O", 0.2518, 0.7221, 0.7574], ["Ta", 0.6397, 0.2282, 0.5392], ["O", 0.6371, 0.832, 0.391], ["O", 0.9346, 0.9202, 0.8233], ["O", 0.6924, 0.8786, 0.605], ["Al", 0.8991, 0.186, 0.4687], ["O", 0.2543, 0.296, 0.3086], ["O", 0.6073, 0.8776, 0.5035], ["O", 0.8819, 0.0116, 0.6856], ["Al", 0.4687, 0.4189, 0.5716], ["O", 0.0613, 0.8845, 0.2292], ["O", 0.6444, 0.0465, 0.6884], ["Al", 0.0718, 0.664, 0.7528], ["O", 0.4881, 0.0147, 0.7916], ["Ta", 0.8376, 0.1869, 0.8486], ["O", 0.1247, 0.409, 0.2512], ["O", 0.8438, 0.8214, 0.5259], ["O", 0.2321, 0.1919, 0.6604], ["O", 0.2519, 0.5832, 0.6726], ["O", 0.7057, 0.9953, 0.3057], ["O", 0.8911, 0.17, 0.239], ["Al", 0.5017, 0.6675, 0.8594], ["O", 0.427, 0.582, 0.3381], ["Al", 0.0549, 0.4798, 0.2959], ["O", 0.3932, 0.5168, 0.7533], ["Ta", 0.8177, 0.7263, 0.8221], ["O", 0.0977, 0.6593, 0.283], ["O", 0.4118, 0.7684, 0.59], ["Al", 0.4568, 0.7158, 0.3829], ["O", 0.4904, 0.2683, 0.408], ["Al", 0.5181, 0.9107, 0.8343], ["Al", 0.0654, 0.5145, 0.6588], ["Ta", 0.7457, 0.8673, 0.4643], ["O", 0.573, 0.5997, 0.5563], ["Ta", 0.4105, 0.3245, 0.8574], ["O", 0.4193, 0.3808, 0.5035], ["H", 0.1145, 0.0355, 0.2192], ["H", 0.1657, 0.7028, 0.2555], ["H", 0.5527, 0.949, 0.2294], ["H", 0.6054, 0.2648, 0.2117], ["H", 0.1835, 0.6633, 0.8748], ["H", 0.6335, 0.3119, 0.8845], ["H", 0.7584, 0.5431, 0.9], ["H", 0.425, 0.7978, 0.9228]]}, "definitions": "The barrier for holes is the channel's valence edge less the insulator's, and that for electrons is the insulator's conduction edge less the channel's. By our own rule, the glass's valence edge passes over one filled level for every 20 anions, which in oxides usually puts it 0.2 to 0.7 eV under the highest, and with nitrogen can put it further. Its conduction edge passes over up to as many empty levels that are spread over fewer than ten atoms.", "run_times": ["r²SCAN and HSE06 on the channel in our DFT code, 2 runs (3 to 12 atoms): 8 to 30 s each on 16 vCPUs (AMD EPYC, Intel Xeon).", "melt, quench and vibrations of the glass with PET-MAD, 6 runs (108 atoms): 1,697 to 1,790 s each on 4 vCPUs (AMD EPYC).", "r²SCAN relaxation of the glass in our DFT code, 6 runs (108 atoms): 125 to 575 s each on 16 vCPUs (AMD EPYC).", "levels of the glass in our DFT code, once with HSE06 and twice with dielectric-dependent PBE0, 6 runs (108 atoms): 189 to 618 s each on 16 vCPUs (AMD EPYC, Intel Xeon).", "melt and quench of the film with PET-MAD, 16 runs (132 atoms): 754 to 1,590 s each on 4 vCPUs (Intel Xeon).", "relaxation of the sheet on the film with PET-MAD and D3, 16 runs (168 atoms): 228 to 507 s each on 4 vCPUs (AMD EPYC, Intel Xeon).", "r²SCAN+rVV10 relaxation of the stack in our DFT code, 16 runs (168 atoms): 55 to 116 s each on 16 vCPUs (AMD EPYC, Intel Xeon)."]}